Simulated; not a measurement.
{"formula": "Cs2PbCuF6", "space_group": "Fm-3m", "property": "band gap", "method": {"name": "HSE06, without phonons or spin–orbit coupling, but for the values that name the coupling", "program": "dft", "known_error": "In our tests on 44 magnetic insulators of 3d metals, HSE06 missed the measured gap, mostly an edge of absorption, by 0.7 eV on average, and was usually too wide."}, "notes": ["Whether the gap is direct is judged in the zone of the magnetic cell, which is twice as large as the crystal's primitive cell and folds its bands.", "Excitations within a partly filled d shell can absorb light far below this gap.", "That is with the moments along c, and is only an estimate, since a magnet's band edges may be other states in the two methods.", "The remaining notes are on the crystal's structure and ground state.", "r²SCAN can choose the wrong magnetic order, or give one to a crystal that really has none."], "caution": "The crystal's structure or ground state is in some doubt; see the notes after the results.", "values": {"band_gap_eV": 3.14, "gap_type": "indirect", "least_direct_gap_eV": 3.33, "band_gap_with_spin_orbit_eV": 3.1, "sizes_of_the_largest_moments_within_atomic_spheres_μB": {"Cu": 0.83}}, "structure": {"cell": {"a": 8.983}, "sites": [["Cs", "8c", 0.25, 0.25, 0.25], ["Pb", "4a", 0, 0, 0], ["Cu", "4b", 0.5, 0.5, 0.5], ["F", "24e", 0.2715, 0, 0]], "relaxed_in": "r²SCAN", "starting_structure": "a calculated one from the Open Quantum Materials Database"}, "ground_state": {"method": "r²SCAN", "program": "dft", "energy_above_hull_meV_per_atom": 29, "band_gap_eV": 0.52, "band_gap_with_spin_orbit_eV": 0.48, "magnetic_order": "antiferromagnetic"}, "notes_on_the_results": {"notes": ["The gap with spin–orbit coupling is HSE06's, less the 0.04 eV that the coupling takes from the gap in r²SCAN on this structure.", "The coupling changes the ground state's gap by at most a third, and on average narrows its direct gaps by under a third of the least one, so the bands are taken not to be inverted by it.", "The remaining notes are on the crystal's structure and ground state.", "In its magnetic order, a distortion strains the crystal by up to 2.8% and shifts atoms by up to 0.09 Å, which is averaged out in the structure that is given."]}, "run_times": {"this_property": ["HSE06 single point with band energies (20 atoms, 32 k-points, bands at 1 k-point, spin-polarised): 17 s on 16 vCPUs (AMD EPYC)."]}}